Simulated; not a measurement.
{"material": "amorphous SiO₂/largely crystalline HfO₂ with an oxide layer of 50% Lu and 50% V", "family": "dipole layers between amorphous silica and largely crystalline hafnia", "design": {"dopant": "V", "codopant": "Lu", "share": 50}, "added_cations_1e14_per_cm2": {"Lu": 3.63, "V": 3.63}, "method": "Learned potentials made this structure. NEP89 quenched the two films, and PET-MAD relaxed them, and then, with every mass set to 25 u, melted the middle of the stack at 5000 K, held it at 3200 K for 4.5 ps, cooled it to 1400 K in 9 ps and then to 100 K, and relaxed it. r²SCAN at 500 eV (PAW, Γ point, dipole correction) then relaxed it for up to 12 steps, towards 0.12 eV/Å. Atoms tagged 0 stayed where the potentials put them, and those tagged 2 moved as one body. The undoped stacks' and crystalline oxides' values were calculated beforehand in the DFT code, with the same PAW files. A threshold shift is the vacuum step of a blank, which is the same stack with a layer of HfO₂, less this stack's.", "check_against_measurements": "This method missed its check: for six elements, differences between mean shifts were 0.32 V off, where 0.25 was allowed and predicting no change gives 0.44. That supports a large change's direction, and not its size. The other quantities are unchecked. No measured shift was compared for Lu. No measured shift was compared for V.", "limits": "There is no silicon channel, gate metal or fixed charge, and the layer was put at the interface by hand. The potentials have no explicit long-range electrostatics. PET-MAD's energies favour large dipoles more than r²SCAN's do, so it probably exaggerates differences between layers. The slab's free faces can set its gap. The melt's height is fixed by an assumed volume for each oxide, which the added thickness mostly repeats.", "note": "This is one small glass. Its step scatters from glass to glass by 0.6 to 1.2 V, depending on the layer, so only the mean of many is a prediction. A state's shares are as the DFT code divides it among the atoms, and another division would give other shares.", "zero_of_the_shifts": "The blank only adds HfO₂ to HfO₂, which should shift nothing, yet its vacuum step lies 0.26 ± 0.05 V from that of the stack with no layer, for an unknown cause. So the zero of these shifts is unsure by about that much, and those from the blank were mostly more negative than the measured ones. This layer's mean shift is negative from the blank and positive from the stack with no layer, so the calculation doesn't show which way it moves a threshold.", "threshold_shift_of_all_cells_V": {"mean": -0.132, "standard_error": 0.076, "cells": 128, "mean_from_the_stack_with_no_layer": 0.132}, "r2SCAN": {"vacuum_step_hafnia_less_silica_eV": -1.285, "slab_gap_eV": 2.383, "highest_filled_state_shares": {"O": 0.95, "Si": 0.0, "Hf": 0.05, "Lu": 0.0, "V": 0.0}, "lowest_empty_state_shares": {"O": 0.24, "Si": 0.0, "Hf": 0.02, "Lu": 0.0, "V": 0.73}, "threshold_shift_V": 0.055, "largest_force_left_eV_per_angstrom": 0.111, "dopants": {"Lu": {"effective_coordination_number": 5.46, "oxygen_bond_angstrom": 2.202, "share_of_its_oxygens_on_Si": 0.32, "share_of_its_oxygens_on_Hf": 0.5}, "V": {"effective_coordination_number": 4.13, "oxygen_bond_angstrom": 1.744, "share_of_its_oxygens_on_Si": 0.18, "share_of_its_oxygens_on_Hf": 0.53}}, "Si_O_Si_bridges": 40, "oxygens_on_one_Si": 15, "O_O_bonds": 0}, "structure_from_the_learned_potentials": {"cell_angstrom": [10.5, 10.5, 30.0], "elements": "O Si O O Si Si O O O O O Si O Si O Si O O Si O O O O Si Si O Si O Si O Si O O O Si Si O O Si O O O Si O Si O Si Si Si O O O Si Si O O O Si O O O O O O O Si O O O O O O O O O Hf Hf O O O O O O O O Hf O O O O O O O Hf O O O O O O Hf Hf O O O O Hf O Hf Hf O O O Hf Hf O O O O Hf O O O Hf O Hf O O O Hf Hf Hf O Hf O Hf O Hf Hf Hf Hf O O Hf O Lu O Lu Lu V O V O Lu V O O O O O V O O O O O O O", "tags": "100000110010011000101101101111001010101110010001001100001110001000001010212211122222122112221212211112211111122111121221112122222222221111221111111111111111111111111111", "positions_angstrom": [[8.343, 9.499, 9.839], [5.124, 1.172, 6.428], [5.323, 3.706, 8.766], [8.865, 1.651, 6.131], [7.66, 2.62, 6.65], [10.136, 1.412, 7.101], [10.156, 1.805, 13.4], [3.113, 0.38, 10.966], [8.237, 4.099, 6.398], [4.528, 6.225, 8.772], [9.71, 5.108, 15.079], [8.641, 9.618, 8.258], [7.549, 8.554, 5.407], [7.467, 3.999, 18.438], [3.048, 3.224, 18.455], [0.167, 6.698, 8.792], [8.772, 8.165, 7.556], [3.753, 8.69, 9.233], [2.187, 0.672, 9.78], [9.89, 0.076, 7.98], [9.174, 2.383, 10.788], [7.709, 1.446, 12.61], [0.75, 8.021, 7.996], [6.26, 1.185, 11.91], [0.616, 6.854, 11.74], [2.434, 0.303, 8.292], [7.136, 8.964, 10.803], [5.186, 1.605, 12.975], [2.086, 4.197, 11.212], [3.284, 4.267, 10.115], [5.025, 7.752, 8.817], [9.002, 6.321, 5.588], [6.146, 10.128, 11.374], [10.246, 2.674, 8.13], [0.176, 1.358, 14.894], [6.013, 2.256, 8.963], [9.582, 0.659, 15.802], [3.163, 4.462, 7.369], [10.406, 2.605, 9.781], [2.4, 3.113, 12.335], [6.154, 1.998, 10.514], [3.552, 1.296, 6.048], [1.809, 5.321, 7.067], [1.4, 8.239, 11.862], [9.44, 5.14, 6.616], [1.423, 5.681, 8.62], [2.34, 0.419, 6.682], [9.061, 5.333, 13.623], [8.935, 7.883, 5.948], [7.305, 10.165, 7.534], [7.306, 0.187, 17.277], [8.829, 3.956, 12.819], [4.047, 4.688, 8.761], [1.264, 8.144, 6.447], [5.156, 1.198, 8.066], [0.493, 4.634, 6.346], [6.201, 7.926, 9.959], [8.99, 2.397, 12.423], [0.772, 1.246, 10.081], [9.471, 5.82, 8.094], [0.996, 1.225, 6.277], [10.416, 8.448, 5.543], [7.615, 6.006, 13.904], [2.024, 6.709, 6.2], [6.22, 2.295, 5.938], [6.49, 9.203, 6.485], [7.465, 2.416, 8.254], [5.609, 8.139, 7.341], [1.768, 5.696, 11.747], [2.268, 9.375, 6.16], [0.743, 3.826, 10.339], [5.518, 10.246, 5.751], [4.375, 5.023, 24.543], [10.273, 5.637, 18.319], [6.859, 10.272, 22.776], [8.334, 3.272, 24.163], [9.072, 9.582, 16.909], [4.932, 8.495, 20.923], [0.761, 9.249, 16.623], [1.61, 3.269, 22.777], [4.377, 8.521, 24.54], [6.856, 3.273, 22.78], [9.582, 3.281, 22.575], [4.378, 1.522, 24.54], [1.545, 0.493, 14.663], [5.744, 5.023, 23.07], [4.335, 10.274, 22.583], [8.536, 3.34, 17.431], [7.606, 7.032, 19.791], [1.61, 6.769, 22.779], [1.935, 1.517, 24.59], [9.629, 1.524, 24.529], [5.036, 0.089, 18.721], [0.496, 5.019, 23.062], [0.054, 0.063, 18.756], [7.189, 8.523, 24.591], [1.934, 5.017, 24.592], [2.344, 9.933, 19.763], [3.093, 8.986, 17.383], [5.672, 1.352, 20.908], [6.861, 0.94, 19.14], [0.499, 8.518, 23.06], [4.331, 6.774, 22.585], [6.946, 5.353, 17.67], [5.506, 5.181, 20.925], [4.332, 7.433, 12.79], [9.506, 10.304, 20.462], [2.14, 1.208, 17.266], [4.14, 6.591, 20.526], [0.5, 1.518, 23.059], [7.19, 1.521, 24.59], [3.022, 4.876, 20.498], [7.756, 9.795, 19.868], [1.291, 8.689, 18.593], [1.673, 1.426, 19.284], [1.935, 8.52, 24.591], [10.295, 6.937, 10.316], [6.858, 6.772, 22.781], [1.612, 10.27, 22.774], [10.149, 4.291, 16.741], [8.255, 4.482, 19.797], [2.647, 8.207, 14.902], [9.628, 5.024, 24.536], [9.662, 3.251, 20.501], [9.63, 8.52, 24.531], [8.335, 6.77, 24.164], [4.33, 3.277, 22.585], [9.582, 6.773, 22.575], [7.188, 5.022, 24.593], [3.08, 3.268, 24.169], [8.336, 10.27, 24.161], [5.747, 1.521, 23.069], [9.585, 10.273, 22.575], [3.082, 10.268, 24.166], [0.053, 8.454, 20.782], [9.586, 6.744, 19.959], [0.354, 1.482, 20.97], [1.67, 4.929, 19.045], [3.082, 6.768, 24.169], [5.748, 8.522, 23.068], [4.179, 10.35, 20.525], [7.778, 8.345, 12.133], [0.248, 5.106, 20.814], [7.47, 7.918, 14.004], [0.665, 2.724, 15.747], [3.231, 1.59, 13.504], [6.259, 2.983, 18.789], [4.537, 3.283, 20.306], [3.314, 8.701, 11.254], [4.135, 8.534, 14.001], [9.986, 6.425, 12.84], [6.635, 6.904, 18.401], [2.141, 6.96, 19.265], [5.385, 9.646, 16.878], [2.42, 2.858, 16.73], [1.705, 4.594, 16.961], [3.759, 9.85, 13.071], [4.963, 6.949, 18.675], [9.764, 8.13, 18.396], [3.902, 10.448, 15.528], [2.372, 9.636, 15.928], [0.49, 3.131, 18.959], [5.727, 8.56, 14.84], [8.745, 8.576, 15.269], [6.982, 8.121, 17.302], [3.46, 2.781, 15.479], [8.473, 1.706, 20.13], [3.118, 1.659, 20.598]]}, "structure_after_r2SCAN": {"cell_angstrom": [10.5, 10.5, 30.0], "elements": "O Si O O Si Si O O O O O Si O Si O Si O O Si O O O O Si Si O Si O Si O Si O O O Si Si O O Si O O O Si O Si O Si Si Si O O O Si Si O O O Si O O O O O O O Si O O O O O O O O O Hf Hf O O O O O O O O Hf O O O O O O O Hf O O O O O O Hf Hf O O O O Hf O Hf Hf O O O Hf Hf O O O O Hf O O O Hf O Hf O O O Hf Hf Hf O Hf O Hf O Hf Hf Hf Hf O O Hf O Lu O Lu Lu V O V O Lu V O O O O O V O O O O O O O", "tags": "100000110010011000101101101111001010101110010001001100001110001000001010212211122222122112221212211112211111122111121221112122222222221111221111111111111111111111111111", "positions_angstrom": [[8.344, 9.498, 9.839], [5.124, 1.172, 6.428], [5.323, 3.706, 8.766], [8.865, 1.651, 6.131], [7.66, 2.62, 6.65], [10.136, 1.412, 7.101], [10.151, 1.75, 13.38], [3.096, 0.332, 10.985], [8.237, 4.099, 6.398], [4.528, 6.225, 8.772], [9.721, 5.038, 15.061], [8.641, 9.618, 8.258], [7.549, 8.554, 5.407], [7.419, 3.937, 18.392], [3.034, 3.157, 18.428], [0.167, 6.698, 8.792], [8.772, 8.165, 7.556], [3.753, 8.69, 9.233], [2.193, 0.644, 9.786], [9.89, 0.076, 7.98], [9.173, 2.333, 10.774], [7.696, 1.43, 12.608], [0.75, 8.021, 7.996], [6.256, 1.168, 11.898], [0.613, 6.838, 11.742], [2.434, 0.303, 8.292], [7.143, 8.947, 10.799], [5.156, 1.598, 12.928], [2.074, 4.185, 11.201], [3.268, 4.255, 10.101], [5.025, 7.752, 8.817], [9.002, 6.321, 5.588], [6.156, 10.11, 11.377], [10.246, 2.674, 8.13], [0.16, 1.285, 14.867], [6.013, 2.256, 8.963], [9.551, 0.584, 15.756], [3.163, 4.462, 7.369], [10.404, 2.601, 9.78], [2.385, 3.086, 12.31], [6.156, 1.985, 10.506], [3.552, 1.296, 6.048], [1.809, 5.321, 7.067], [1.392, 8.226, 11.875], [9.44, 5.14, 6.616], [1.423, 5.681, 8.62], [2.34, 0.419, 6.682], [9.074, 5.29, 13.612], [8.935, 7.883, 5.948], [7.305, 10.165, 7.534], [7.282, 0.119, 17.262], [8.858, 3.923, 12.787], [4.047, 4.688, 8.761], [1.264, 8.144, 6.447], [5.156, 1.198, 8.066], [0.493, 4.634, 6.346], [6.2, 7.92, 9.957], [8.991, 2.359, 12.407], [0.802, 1.263, 10.071], [9.471, 5.82, 8.094], [0.996, 1.225, 6.277], [10.416, 8.448, 5.543], [7.619, 5.95, 13.885], [2.024, 6.709, 6.2], [6.22, 2.295, 5.938], [6.49, 9.203, 6.485], [7.465, 2.416, 8.254], [5.609, 8.139, 7.341], [1.773, 5.685, 11.74], [2.268, 9.375, 6.16], [0.716, 3.835, 10.346], [5.518, 10.246, 5.751], [4.303, 4.969, 24.515], [10.247, 5.565, 18.285], [6.787, 10.218, 22.748], [8.262, 3.218, 24.135], [9.066, 9.518, 16.885], [4.9, 8.442, 20.916], [0.748, 9.191, 16.586], [1.538, 3.215, 22.749], [4.305, 8.467, 24.512], [6.784, 3.219, 22.752], [9.51, 3.227, 22.547], [4.306, 1.468, 24.512], [1.532, 0.421, 14.633], [5.672, 4.969, 23.042], [4.263, 10.22, 22.555], [8.49, 3.292, 17.379], [7.592, 6.964, 19.77], [1.538, 6.715, 22.751], [1.863, 1.463, 24.562], [9.557, 1.47, 24.501], [5.017, -0.005, 18.708], [0.424, 4.966, 23.034], [0.018, -0.009, 18.731], [7.117, 8.47, 24.563], [1.862, 4.963, 24.564], [2.312, 9.87, 19.727], [3.08, 8.929, 17.373], [5.629, 1.291, 20.876], [6.83, 0.878, 19.112], [0.427, 8.464, 23.032], [4.259, 6.72, 22.557], [6.856, 5.291, 17.66], [5.463, 5.145, 20.872], [4.328, 7.353, 12.788], [9.46, 10.241, 20.44], [2.137, 1.124, 17.24], [4.104, 6.544, 20.498], [0.428, 1.464, 23.031], [7.118, 1.467, 24.562], [2.988, 4.822, 20.464], [7.715, 9.726, 19.85], [1.275, 8.633, 18.544], [1.629, 1.356, 19.263], [1.863, 8.466, 24.563], [10.296, 6.928, 10.317], [6.786, 6.718, 22.753], [1.54, 10.216, 22.746], [10.138, 4.209, 16.724], [8.214, 4.4, 19.752], [2.66, 8.152, 14.903], [9.556, 4.971, 24.508], [9.625, 3.192, 20.467], [9.558, 8.467, 24.503], [8.263, 6.716, 24.136], [4.258, 3.224, 22.557], [9.51, 6.719, 22.547], [7.116, 4.968, 24.565], [3.008, 3.214, 24.141], [8.264, 10.217, 24.133], [5.675, 1.468, 23.041], [9.513, 10.219, 22.547], [3.01, 10.214, 24.138], [0.013, 8.403, 20.761], [9.57, 6.686, 19.922], [0.314, 1.43, 20.939], [1.647, 4.872, 19.01], [3.01, 6.714, 24.141], [5.676, 8.469, 23.04], [4.139, 10.289, 20.496], [7.786, 8.308, 12.117], [0.21, 5.036, 20.783], [7.472, 7.856, 13.982], [0.648, 2.632, 15.746], [3.21, 1.533, 13.466], [6.217, 2.914, 18.749], [4.494, 3.221, 20.264], [3.321, 8.652, 11.269], [4.143, 8.464, 14.002], [9.99, 6.398, 12.841], [6.614, 6.856, 18.387], [2.107, 6.898, 19.227], [5.392, 9.537, 16.883], [2.409, 2.786, 16.709], [1.697, 4.517, 16.931], [3.788, 9.797, 13.074], [4.943, 6.994, 18.651], [9.751, 8.055, 18.363], [3.917, 10.383, 15.508], [2.382, 9.6, 15.924], [0.454, 3.064, 18.912], [5.734, 8.472, 14.845], [8.736, 8.514, 15.243], [7.018, 8.044, 17.275], [3.443, 2.724, 15.454], [8.447, 1.64, 20.089], [3.074, 1.594, 20.566]]}, "run_times": ["melt and quench of 2 cells with the learned potential PET-MAD, 64 runs (168 atoms): 2,407 to 5,410 s each on 4 vCPUs (AMD EPYC, Intel Xeon).", "r²SCAN relaxation, 128 runs (168 atoms): 108 to 1,601 s each on 16 vCPUs (AMD EPYC, Intel Xeon).", "HSE06 single point, 4 runs (168 atoms): 664 to 1,218 s each on 16 vCPUs (AMD EPYC, Intel Xeon)."]}